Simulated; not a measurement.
{"conductor": "IrAl (CsCl type)", "space_group": "Pm-3m (221)", "shape": "a free-standing (110) film", "atoms_in_the_bare_cut's_repeat": "Al9Ir9", "nominal_thickness_nm_at_r²SCAN's_lattice": 1.91, "series": ["The (110) films of IrAl (CsCl type)", "Conductors' bare films of about 1.8 nm in thickness"], "about": "The ballistic conductance counts the channels that are open along the current, with the atoms at rest. It's the most that this perfect periodic structure could pass, with ideal contacts, and isn't a resistivity: a real line conducts far less once it's longer than a mean free path, and roughness can scatter its surface's states most.", "method": "Plane-wave PAW DFT in VASP, in r²SCAN, PBEsol, RPBE and PBEsol+SOC, at 450 eV, with the datasets Al and Ir, about 15 Å of vacuum and no dipole correction. The structure is r²SCAN's, and in PBEsol and RPBE it's scaled evenly to that method's own bulk volume, without being relaxed again. PBEsol+SOC adds spin–orbit coupling to PBEsol's converged potential, without further self-consistency. The self-consistent run, which gives the work function, has a Gaussian smearing of 0.06 eV, and k-points that span 60 Å or more. In its fixed potential we took the bands and their slopes at 477 k-points in r²SCAN, on a mesh that is 2 times as fine near the Fermi level. Our own script then continued each level linearly across its cell of that mesh, found the chemical potential at 300 K, and averaged the number of open channels over the electrons' energies. The bulk's values are calculated likewise, along the same direction. The nominal thickness is that of a layer that holds the conductor's atoms at the bulk's mean volume for an atom. The excess energy is at 0 K, over as much of the bulk crystal as its atoms make. 1 fΩ m² is 10⁻¹⁵ Ω m², and one quantum is 77.5 µS.", "structure_found_by": "It's a flat cut through the crystal. It keeps r²SCAN's bulk lattice along its plane, in the shortest repeat. PBEsol relaxed all its atoms, both as cut and from a shaken start with no symmetry. The shaken one ended no lower, to within 7 meV, so r²SCAN then relaxed the other. Longer repeats and other packings weren't searched, so it needn't be the lowest form, and a real film might reconstruct or break up. r²SCAN's relaxation has 0.1 eV of smearing, and k-points that span 40 Å or more. With those it also tried a start with parallel moments and one with mixed signs. No moment of 0.1 μB stayed that lowers the cell by 3 meV, so the final runs start with no spin.", "tests": "Our sums gave free electrons' exact conductance within 1% in one, two and three dimensions, but they can miscount at a node or a small gap, usually upwards, unless the mesh there is very fine. Several metals' bulk conductances are within about 1% of those that a second code, our DFT code, gave by another method, and CoSi's and CuAl2's within 3%. A finer mesh moved most tested bulks' by at most about 1%. In seven films, of Cu, Ru, Mo, NiAl, MoP, CoSi and NbAs, a cutoff of 600 eV, 5 Å more vacuum, denser k-points or a finer mesh for the bands moved r²SCAN's conductance by at most 1.1%, its excess energy by 0.4% and its work function by 0.03 eV (0.7%). ", "lab_check": "The conductance hasn't been checked against measurements. The work functions missed our check, on 24 clean faces of ten elements, in films of 1.5 nm or more, against Derry, Kern and Worth's recommended values (as arXiv:1902.07811 quotes them). On average r²SCAN's were 0.28 eV (5.9%) off, PBEsol's 0.20 eV (4.2%) and RPBE's 0.41 eV (8.7%), mostly too low, where our mark was 5%. Their changes between faces were 38 to 43% off, against a mark of 35%, though about 89% had the right sign.", "results": {"r²SCAN": {"ballistic_conductance_along": {"[001]": {"in_quanta_of_2e2_over_h_per_nm_of_width": 11.8, "per_area_of_the_cross_section_per_fOhm_m2": 0.482, "the_bulk's_per_fOhm_m2": 0.322, "over_the_bulk's": 1.49, "quanta_with_the_chemical_potential_shifted_by_eV": {"-0.2": 13.1, "-0.1": 12.5, "+0.1": 11.7, "+0.2": 10.9}, "conductivity_over_the_bulk's_if_all_states_had_one_lifetime": 1.3}, "[1-10]": {"in_quanta_of_2e2_over_h_per_nm_of_width": 6.48, "per_area_of_the_cross_section_per_fOhm_m2": 0.263, "the_bulk's_per_fOhm_m2": 0.306, "over_the_bulk's": 0.86, "quanta_with_the_chemical_potential_shifted_by_eV": {"-0.2": 6.94, "-0.1": 6.79, "+0.1": 6.81, "+0.2": 7.09}, "conductivity_over_the_bulk's_if_all_states_had_one_lifetime": 0.794}}, "density_of_states_at_the_chemical_potential_per_eV_and_atom_of_the_conductor": 0.203, "the_bulk's_density_of_states": 0.181, "work_function_eV": 5.11, "excess_energy_eV_per_atom": 0.173, "excess_energy_per_nominal_surface_J_m2": 1.97}, "PBEsol": {"lengths_scaled_by": 0.9989, "ballistic_conductance_along": {"[001]": {"in_quanta_of_2e2_over_h_per_nm_of_width": 12.0, "per_area_of_the_cross_section_per_fOhm_m2": 0.489, "the_bulk's_per_fOhm_m2": 0.343, "over_the_bulk's": 1.43, "quanta_with_the_chemical_potential_shifted_by_eV": {"-0.2": 13.6, "-0.1": 12.7, "+0.1": 11.6, "+0.2": 11.1}, "conductivity_over_the_bulk's_if_all_states_had_one_lifetime": 1.21}, "[1-10]": {"in_quanta_of_2e2_over_h_per_nm_of_width": 6.84, "per_area_of_the_cross_section_per_fOhm_m2": 0.279, "the_bulk's_per_fOhm_m2": 0.321, "over_the_bulk's": 0.868, "quanta_with_the_chemical_potential_shifted_by_eV": {"-0.2": 7.26, "-0.1": 7.1, "+0.1": 7.18, "+0.2": 7.62}, "conductivity_over_the_bulk's_if_all_states_had_one_lifetime": 0.765}}, "density_of_states_at_the_chemical_potential_per_eV_and_atom_of_the_conductor": 0.231, "the_bulk's_density_of_states": 0.194, "work_function_eV": 5.13, "excess_energy_eV_per_atom": 0.177, "excess_energy_per_nominal_surface_J_m2": 2.02}, "RPBE": {"lengths_scaled_by": 1.0122, "ballistic_conductance_along": {"[001]": {"in_quanta_of_2e2_over_h_per_nm_of_width": 11.9, "per_area_of_the_cross_section_per_fOhm_m2": 0.478, "the_bulk's_per_fOhm_m2": 0.345, "over_the_bulk's": 1.39, "quanta_with_the_chemical_potential_shifted_by_eV": {"-0.2": 13.5, "-0.1": 12.6, "+0.1": 11.4, "+0.2": 11.0}, "conductivity_over_the_bulk's_if_all_states_had_one_lifetime": 1.16}, "[1-10]": {"in_quanta_of_2e2_over_h_per_nm_of_width": 6.81, "per_area_of_the_cross_section_per_fOhm_m2": 0.274, "the_bulk's_per_fOhm_m2": 0.321, "over_the_bulk's": 0.852, "quanta_with_the_chemical_potential_shifted_by_eV": {"-0.2": 7.35, "-0.1": 7.02, "+0.1": 7.07, "+0.2": 7.71}, "conductivity_over_the_bulk's_if_all_states_had_one_lifetime": 0.751}}, "density_of_states_at_the_chemical_potential_per_eV_and_atom_of_the_conductor": 0.253, "the_bulk's_density_of_states": 0.21, "work_function_eV": 4.91, "excess_energy_eV_per_atom": 0.144, "excess_energy_per_nominal_surface_J_m2": 1.6}, "PBEsol+SOC": {"lengths_scaled_by": 0.9989, "ballistic_conductance_along": {"[001]": {"in_quanta_of_2e2_over_h_per_nm_of_width": 11.8, "per_area_of_the_cross_section_per_fOhm_m2": 0.48, "the_bulk's_per_fOhm_m2": 0.326, "over_the_bulk's": 1.47, "quanta_with_the_chemical_potential_shifted_by_eV": {"-0.2": 13.6, "-0.1": 12.1, "+0.1": 11.4, "+0.2": 10.6}, "conductivity_over_the_bulk's_if_all_states_had_one_lifetime": 1.23}, "[1-10]": {"in_quanta_of_2e2_over_h_per_nm_of_width": 6.15, "per_area_of_the_cross_section_per_fOhm_m2": 0.25, "the_bulk's_per_fOhm_m2": 0.307, "over_the_bulk's": 0.817, "quanta_with_the_chemical_potential_shifted_by_eV": {"-0.2": 6.88, "-0.1": 6.3, "+0.1": 6.23, "+0.2": 6.59}, "conductivity_over_the_bulk's_if_all_states_had_one_lifetime": 0.622}}, "density_of_states_at_the_chemical_potential_per_eV_and_atom_of_the_conductor": 0.236, "the_bulk's_density_of_states": 0.198}}, "agreement_on_the_conductance_per_area": {"[001]": {"range_across_methods_as_percent_of_their_mean": 2, "it_is": "above the bulk's in every method"}, "[1-10]": {"range_across_methods_as_percent_of_their_mean": 11, "it_is": "below the bulk's in every method"}}, "inside_the_film": {"about": "In r²SCAN. The shares of the conductance along [001] weigh each state by its projections on the atoms' spheres, which favour d orbitals.", "layers": 9, "spacings_of_the_top_layers_in_the_bulk_and_here_A": [[2.117, 2.144], [2.117, 2.113], [2.117, 2.113]], "percent_of_the_conductance_by_layer_from_the_top": [["AlIr", 20.0], ["AlIr", 12.7], ["AlIr", 8.5], ["AlIr", 6.0], ["AlIr", 5.8], ["AlIr", 6.0], ["AlIr", 8.5], ["AlIr", 12.7], ["AlIr", 20.0]]}, "structure_in_r²SCAN": {"repeat_A": [[2.994, 0.0, 0.0], [0.0, 4.2342, 0.0]], "currents'_directions": {"[001]": [1.0, 0.0, 0.0], "[1-10]": [0.0, 1.0, 0.0]}, "atoms_A": [["Al", 1.497, 2.117, 7.357], ["Ir", 0.0, 0.0, 7.58], ["Al", 1.497, 0.0, 9.561], ["Ir", 0.0, 2.117, 9.663], ["Al", 1.497, 2.117, 11.705], ["Ir", 0.0, 0.0, 11.744], ["Al", 1.497, 0.0, 13.827], ["Ir", 0.0, 2.117, 13.849], ["Al", 1.497, 2.117, 15.95], ["Ir", 0.0, 0.0, 15.95], ["Al", 1.497, 0.0, 18.073], ["Ir", 0.0, 2.117, 18.051], ["Al", 1.497, 2.117, 20.195], ["Ir", 0.0, 0.0, 20.156], ["Al", 1.497, 0.0, 22.339], ["Ir", 0.0, 2.117, 22.237], ["Al", 1.497, 2.117, 24.543], ["Ir", 0.0, 0.0, 24.32]]}, "run_times": ["r²SCAN relaxation of a bulk crystal, in VASP, 2 runs (2 atoms): 14 to 30 s each on 16 vCPUs (AMD EPYC, Intel Xeon).", "r²SCAN bands of a bulk crystal, in VASP (2 atoms): 259 s on 16 vCPUs (AMD EPYC).", "PBEsol relaxation of a bulk crystal, in VASP, 2 runs (2 atoms): 6 to 9 s each on 16 vCPUs (AMD EPYC, Intel Xeon).", "PBEsol bands of a bulk crystal, in VASP (2 atoms): 107 s on 16 vCPUs (AMD EPYC).", "RPBE relaxation of a bulk crystal, in VASP, 2 runs (2 atoms): 5 to 11 s each on 16 vCPUs (Intel Xeon).", "RPBE bands of a bulk crystal, in VASP (2 atoms): 81 s on 16 vCPUs (AMD EPYC).", "PBEsol bands with spin–orbit coupling of a bulk crystal, in VASP (2 atoms): 202 s on 16 vCPUs (Intel Xeon).", "PBEsol relaxation of a film, in VASP, 2 runs (18 atoms): 266 to 873 s each on 16 vCPUs (AMD EPYC, Intel Xeon).", "r²SCAN relaxation of a film, in VASP (18 atoms): 939 s on 16 vCPUs (AMD EPYC).", "r²SCAN single point of a film, in VASP, 2 runs (18 atoms): 1,092 to 1,411 s each on 16 vCPUs (AMD EPYC).", "r²SCAN bands of a film, in VASP (18 atoms): 4,422 s on 16 vCPUs (AMD EPYC).", "r²SCAN single point of a bulk crystal, in VASP (2 atoms): 103 s on 16 vCPUs (AMD EPYC).", "PBEsol bands of a film, in VASP (18 atoms): 2,333 s on 16 vCPUs (Intel Xeon).", "PBEsol single point of a bulk crystal, in VASP (2 atoms): 40 s on 16 vCPUs (AMD EPYC).", "RPBE bands of a film, in VASP (18 atoms): 2,835 s on 16 vCPUs (AMD EPYC).", "RPBE single point of a bulk crystal, in VASP (2 atoms): 69 s on 16 vCPUs (AMD EPYC).", "PBEsol bands with spin–orbit coupling of a film, in VASP (18 atoms): 2,778 s on 16 vCPUs (Intel Xeon)."]}